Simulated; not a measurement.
{"formula": "InAlP2", "space_group": "P-4m2", "property": "Seebeck coefficient against doping and temperature", "of": {"carriers": "electrons"}, "method": {"name": "Boltzmann equation at a constant relaxation time, on r²SCAN's bands with spin–orbit coupling", "program": "The DFT code and BoltzTraP2 26.3.1"}, "notes": ["BoltzTraP2 interpolated the bands from 385 k-points that symmetry leaves distinct, and misses further points near the edges by about 2 meV.", "Each mass is that of one parabolic band with as many electrons and the same conductivity or Seebeck coefficient.", "The values without an axis are for grains of all orientations side by side.", "While one sign of carrier conducts, the coefficient depends on how the relaxation time changes with energy, and not on its length. The second set of values has scattering in proportion to the density of states, which in doped crystals missed measurements by more, nearly always falling short, and sometimes had the wrong sign.", "Doping only moves the Fermi level in the static crystal's bands, which is crude at 10²¹ per cm³. Phonon drag and polarons are left out, and whether the crystal can be so doped or so heated isn't calculated.", "The remaining notes are on the crystal's structure and ground state.", "The gap in r²SCAN is typically 20 to 30% too narrow, by our tests."], "caution": "Some of these results are doubtful; see the notes after them.", "structure": {"cell": {"a": 4.017, "c": 5.693}, "sites": [["In", "1a", 0, 0, 0], ["Al", "1c", 0.5, 0.5, 0.5], ["P", "2g", 0, 0.5, 0.2725]], "relaxed_in": "r²SCAN", "starting_structure": "a calculated one, made by putting other elements into a structure from the Materials Project or the Crystallography Open Database and relaxing it with the learned potential PET-OMat"}, "values": {"net_doping_per_cm3": [1e+18, 1e+19, 1e+20, 1e+21], "seebeck_coefficient_microvolt_per_K": {"300 K": [-450, -267, -129, -41], "600 K": [-590, -394, -215, -82], "900 K": [-661, -464, -273, -119]}, "seebeck_coefficient_with_scattering_by_density_of_states_microvolt_per_K": {"300 K": [-340, -163, -71, -17], "600 K": [-479, -288, -134, -38], "900 K": [-559, -364, -187, -61]}, "seebeck_coefficient_by_axis_microvolt_per_K": {"a": {"300 K": [-453, -270, -130, -44], "600 K": [-594, -398, -219, -86], "900 K": [-667, -470, -280, -124]}, "c": {"300 K": [-446, -263, -128, -38], "600 K": [-584, -388, -209, -76], "900 K": [-653, -455, -265, -110]}}, "conductivity_over_relaxation_time_1e18_per_ohm_m_s": {"300 K": [0.06, 0.59, 6.0, 64], "600 K": [0.061, 0.61, 6.2, 63], "900 K": [0.062, 0.62, 6.3, 62]}, "conductivity_over_relaxation_time_by_axis_1e18_per_ohm_m_s": {"a": {"300 K": [0.048, 0.47, 4.9, 56], "600 K": [0.05, 0.5, 5.1, 56], "900 K": [0.052, 0.52, 5.3, 56]}, "c": {"300 K": [0.084, 0.83, 8.2, 79], "600 K": [0.083, 0.83, 8.3, 78], "900 K": [0.082, 0.82, 8.2, 76]}}, "undoped_seebeck_coefficient_microvolt_per_K": {"900 K": -201}, "undoped_seebeck_coefficient_with_scattering_by_density_of_states_microvolt_per_K": {"900 K": -373}, "undoped_seebeck_coefficient_by_axis_microvolt_per_K": {"a": {"900 K": -59}, "c": {"900 K": -430}}, "undoped_conductivity_over_relaxation_time_1e18_per_ohm_m_s": {"900 K": 7.1e-05}, "undoped_conductivity_over_relaxation_time_by_axis_1e18_per_ohm_m_s": {"a": {"900 K": 6.6e-05}, "c": {"900 K": 8.1e-05}}, "undoped_carriers_of_each_sign_per_cm3": {"900 K": 690000000000000.0}, "fermi_level_above_the_conduction_band_bottom_eV": {"300 K": [-0.06, 0.01, 0.11, 0.35], "600 K": [-0.19, -0.07, 0.07, 0.33], "900 K": [-0.35, -0.17, 0.02, 0.32]}, "conductivity_mass_in_electron_masses": {"300 K": [0.47, 0.48, 0.47, 0.44], "600 K": [0.46, 0.46, 0.45, 0.45], "900 K": [0.45, 0.45, 0.45, 0.45]}, "seebeck_mass_in_electron_masses": {"300 K": [0.71, 0.78, 1.1, 1.4], "600 K": [1.1, 1.1, 1.2, 1.4], "900 K": [1.2, 1.2, 1.3, 1.5]}, "highest_power_factor_over_relaxation_time_1e10_W_per_m_K2_s": {"300 K": 12, "600 K": 42, "900 K": 88}, "doping_at_that_power_factor_per_cm3": {"300 K": 3e+20, "600 K": 1e+21, "900 K": 1e+21}, "seebeck_coefficient_at_that_power_factor_microvolt_per_K": {"300 K": -76, "600 K": -82, "900 K": -119}, "with_a_coefficient_of_at_least_100_microvolt_per_K": {"highest_power_factor_over_relaxation_time_1e10_W_per_m_K2_s": {"300 K": 12, "600 K": 42}, "doping_at_that_power_factor_per_cm3": {"300 K": 2e+20, "600 K": 6e+20}, "seebeck_coefficient_at_that_power_factor_microvolt_per_K": {"300 K": -100, "600 K": -101}}, "gap_of_these_bands_eV": 1.86}, "ground_state": {"method": "r²SCAN", "program": "dft", "energy_above_hull_meV_per_atom": 14, "magnetic_order": "none"}, "notes_on_the_results": {"notes": ["The bands have a gap of 1.86 eV, against a gap of 1.91 eV without spin–orbit coupling.", "Within 0.3 eV of their bottom, the conduction bands have minima at M (one valley), at M (one valley, 0.05 eV higher), at M (one valley, 0.09 eV higher) and at a point near k = (0, 0, 0.13) (2 valleys, 0.16 eV higher). Here k is in the reciprocal axes of the conventional cell. Valleys with a barrier of under 15 meV between them count as one.", "The undoped values hang on the gap, and the coefficient above all on the assumption that electrons and holes have the same relaxation time. At 900 K they hold only for a perfect crystal, since a real one's defects can outnumber so few carriers. At 900 K the coefficient can be tens of μV/K off, since the sums count no state over 18 kT from the Fermi level. At 300 and 600 K the gap is too wide for the sums to give them.", "The highest power factor is sought among the dopings of 10¹⁷ to 10²¹ per cm³ that give the coefficient the carriers' own sign, and leave the Fermi level within 0.5 eV of the gap. At 600 and 900 K it is still rising at one of those limits. At 300 and 600 K its coefficient is under 100 μV/K in size, so the carriers' own conduction of heat would leave a poor thermoelectric.", "The remaining notes are on the crystal's structure and ground state.", "Another structure of this formula, one from Alexandria in space group I-42d, lies 14 meV per atom below the crystal."], "on_the_method": {"known_error": "In our only tests with gaps over 1 eV in r²SCAN, on three oxides and TiCoSb, whose gaps reach 2.2 eV, it fell short of all 14 measured coefficients, typically by a third."}}, "run_times": {"this_property": ["r²SCAN+SOC single point with band energies, 2 runs (4 atoms, 96 k-points): 9 s (bands at 14 k-points) and 15 s (bands at 50 k-points) on 4 vCPUs (AMD EPYC).", "r²SCAN+SOC single point with band energies, 2 runs (4 atoms, 96 k-points): 10 s (bands at 157 k-points) and 10 s (bands at 200 k-points) on 16 vCPUs (AMD EPYC).", "BoltzTraP2, band interpolation and Boltzmann transport (4 atoms, 12 bands, 385 irreducible k-points): 21 s on 4 vCPUs (AMD EPYC).", "BoltzTraP2, band interpolation and search for valleys (4 atoms, 12 bands, 385 irreducible k-points): 28 s on 4 vCPUs (AMD EPYC).", "Together these used 10 vCPU-minutes."]}}